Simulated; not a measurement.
{"formula": "Be4H7Br", "space_group": "Pmn2_1", "property": "band gap", "method": {"name": "HSE06, without phonons or spin–orbit coupling, but for the values that name the coupling", "program": "dft"}, "notes": ["HSE06's band edges were sought on its k-mesh, at points where the ground state's bands lie at or near their edges, and where its own levels pointed to a narrower gap. So a place that symmetry doesn't fix is usually taken from those bands, and is only rough.", "Coordinates of k are in the reciprocal axes of the conventional cell."], "values": {"band_gap_eV": 6.43, "gap_type": "indirect", "valence_top_at": "near k = (0.33, 0.5, 0.17)", "conduction_bottom_at": "zone-boundary point k = (0.5, 0.5, 0.5)", "least_direct_gap_eV": 6.55, "least_direct_gap_at": "zone-boundary point k = (0.5, 0.5, 0.5)", "band_gap_with_spin_orbit_eV": 6.38}, "structure": {"cell": {"a": 11.958, "b": 4.741, "c": 4.32}, "sites": [["Be", "4b", 0.0947, 0.0033, 0], ["Be", "4b", 0.2472, 0.6672, 0.2873], ["H", "2a", 0, 0.8667, 0.8456], ["H", "4b", 0.1464, 0.8043, 0.1999], ["H", "4b", 0.1656, 0.1259, 0.7728], ["H", "4b", 0.2224, 0.5695, 0.596], ["Br", "2a", 0, 0.3029, 0.2754]], "relaxed_in": "r²SCAN", "starting_structure": "a calculated one from the Alexandria database"}, "ground_state": {"method": "r²SCAN", "program": "dft", "energy_above_hull_meV_per_atom": 37, "band_gap_eV": 5.77, "magnetic_order": "none"}, "notes_on_the_results": {"notes": ["The gap with spin–orbit coupling is HSE06's, less the 0.05 eV that the coupling takes from the gap in r²SCAN on this structure."], "on_the_method": {"known_error": "In our tests on 19 halides to which it gave over 6 eV, HSE06 was 2 eV narrower than the measured gap on average."}}, "run_times": {"this_property": ["HSE06 single point with band energies (24 atoms, 30 k-points, bands at 10 k-points): 19 s on 16 vCPUs (Intel Xeon).", "r²SCAN+SOC single point with band energies (24 atoms, 40 k-points, with a search for the band edges over many further k-points): 30 s on 16 vCPUs (Intel Xeon).", "Together these used 13 vCPU-minutes.", "Of these, the runs added for a study of the band edges with spin–orbit coupling (methods run: r²SCAN+SOC) used 8.0 vCPU-minutes.", "A calculation may also rest on runs that weren't added for it."]}}